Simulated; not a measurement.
{"material": "amorphous Si₈₄Al₁₆ oxide", "nominal_atomic_percent": {"Al": 5.48, "O": 65.75, "Si": 28.77}, "how_its_cells_were_made": "The learned potential PET-MAD-S 1.6 cooled 6 melts of about 101 atoms (starting temperature 4300 to 4500 K) at 94 to 99 K/ps, with its pressure corrected to DFT's, to 45% of their starting temperature, and then to 300 K in a few ps. VASP, in r²SCAN+rVV10 without spin, then relaxed each glass's atoms and volume at 0 K. Springs kept the hot anions from pairing. So fast a quench leaves more disorder than a real glass has, and the composition may really crystallise or unmix.", "cell": "Number 2 of 6. One cell's values scatter about the glass's.", "atoms_in_the_cell": {"Al": 6, "O": 67, "Si": 29}, "structure": {"method": "A learned potential's quench, last relaxed in r²SCAN+rVV10 by our DFT code.", "cubic_cell_side_angstrom": 11.327, "positions_angstrom": {"Al": [[6.38, 5.37, 1.52], [3.87, 10.04, 0.42], [7.45, 7.4, 3.74], [6.27, 10.38, 10.14], [8.89, 8.56, 10.66], [9.09, 9.87, 2.74]], "O": [[8.81, 10.46, 4.37], [5.72, 11.09, 3.27], [2.05, 10.7, 9.7], [1.12, 4.18, 0.33], [10.51, 0.93, 5.26], [6.52, 6.24, 2.94], [4.89, 8.57, 3.48], [1.59, 10.97, 2.93], [6.61, 7.75, 5.22], [2.92, 8.26, 8.83], [10.75, 9.38, 2.73], [4.34, 6.31, 5.04], [7.88, 4.92, 0.92], [2.64, 8.84, 0.4], [1.47, 1.98, 1.74], [5.41, 9.62, 1.1], [3.79, 11.22, 5.09], [0.84, 9.52, 4.97], [9.16, 7.22, 3.92], [7.86, 2.19, 1.32], [9.47, 2.56, 3.45], [8.38, 4.01, 8.04], [9.69, 3.27, 5.96], [11.06, 5.49, 4.68], [5.31, 7.28, 8.81], [4.93, 4.6, 0.89], [1.85, 8.32, 2.88], [3.37, 5.96, 7.5], [9.22, 7.05, 11.32], [3.58, 1.43, 3.09], [3.58, 10.58, 7.63], [10.05, 10.11, 6.67], [9.5, 4.63, 10.34], [0.56, 3.05, 4.48], [8.2, 0.62, 6.56], [6.44, 0.51, 11.11], [4.5, 10.02, 10.04], [1.4, 4.96, 2.81], [7.14, 8.58, 10.16], [0.6, 9.16, 7.69], [1.03, 1.85, 10.43], [6.93, 11.0, 8.67], [5.51, 1.97, 4.72], [5.69, 6.78, 0.09], [0.99, 6.8, 0.88], [11.12, 0.16, 8.75], [9.0, 9.74, 0.65], [10.63, 7.57, 6.07], [5.99, 1.83, 7.27], [3.45, 6.63, 1.5], [8.97, 0.82, 10.72], [7.25, 5.75, 9.59], [4.2, 8.69, 5.98], [2.23, 4.85, 5.38], [10.38, 5.24, 1.54], [11.3, 10.97, 11.31], [4.53, 3.92, 6.29], [9.55, 0.35, 1.96], [5.93, 10.66, 6.34], [10.46, 2.52, 0.93], [3.17, 0.19, 0.85], [3.5, 5.98, 10.18], [7.38, 2.96, 10.16], [7.09, 3.75, 5.77], [7.42, 9.02, 2.75], [9.74, 9.26, 9.32], [8.82, 5.71, 6.06]], "Si": [[5.86, 9.59, 2.65], [2.45, 0.77, 2.15], [7.56, 1.65, 11.11], [9.75, 11.15, 0.38], [5.04, 7.77, 4.92], [9.3, 11.25, 5.63], [10.42, 2.47, 4.79], [4.24, 5.91, 0.3], [6.41, 7.07, 9.97], [3.22, 9.84, 8.99], [0.01, 8.97, 6.19], [5.75, 2.88, 6.03], [0.7, 2.63, 0.5], [1.03, 4.6, 4.34], [9.89, 6.48, 5.12], [8.47, 4.19, 6.46], [2.23, 7.7, 1.42], [0.66, 5.32, 1.41], [9.27, 5.5, 0.4], [9.32, 2.02, 1.96], [0.89, 9.56, 3.31], [4.37, 10.27, 6.25], [10.66, 10.03, 8.3], [6.75, 0.38, 7.27], [0.79, 0.3, 10.05], [3.73, 6.85, 8.8], [3.64, 5.26, 6.05], [4.68, 0.76, 4.04], [8.1, 4.32, 9.58]]}}, "density": {"method": "The volume that VASP's r²SCAN+rVV10 gave after the learned potential's quench.", "known_error": "It was 4% from the measured density (root mean square) in 45 oxide glasses and dense films.", "g_per_cm3": 2.34}, "thermal_conductivity": {"method": "Calculated by the harmonic theory of Allen and Feldman, in r²SCAN+rVV10 without spin, by our plane-wave PAW DFT code. That relaxed the cell's atoms again at its volume, to 0.003 eV/Å, and found its force constants by perturbation theory, at 500 eV and Γ. They were interpolated to 4×4×4 wavevectors, with the long-ranged forces of the Born charges. A mode's diffusivity sums its couplings to the others by the heat flux, and we gave that sum's delta function a Gaussian's standard deviation of 1.5 meV, which is four spacings of the lower half of the modes. The modes have Bose–Einstein statistics, and the structure is frozen at every temperature. Anharmonicity, the long free paths of sound waves, any electrons' heat and a film's interfaces are left out.", "known_error": "It usually reads low, and it failed its check on films. For about 55 bulk oxide glasses at room temperature, it gave a median 0.8 of the measured value, and 0.65 to 1.1 for eight in ten. About a quarter of those were measured as diffusivities, which we multiplied by our own heat capacities. For 19 oxide and nitride films the median was 0.8 too, but that range was 0.5 to 1.6, and it predicted the changes between one laboratory's films no better than assuming none. In–Zn and In–Ga–Zn oxides read 0.45 to 0.75, and no oxide of Hf or Zr could be checked. Other temperatures are nearly unchecked, and the cold values can be much lower still, as Si₃N₄'s was at 100 K.", "at_300_k_w_per_m_k": 0.935, "along_x_y_and_z_at_300_k_w_per_m_k": [0.847, 0.978, 0.98], "by_temperature_w_per_m_k": {"100 K": 0.447, "150 K": 0.634, "200 K": 0.767, "250 K": 0.863, "300 K": 0.935, "400 K": 1.03, "500 K": 1.1, "600 K": 1.14}}, "dielectric_response": {"method": "Perturbation theory in r²SCAN+rVV10 by our DFT code, on a shifted 2×2×2 mesh, with the ions' part from the harmonic modes at Γ. One soft mode can dominate that part in a cell.", "known_error": "These weren't themselves checked against measurements. In 356 oxide cells both constants were a median 2% above those of a method in VASP, whose static constant erred by about 25% against measured oxides. That one was 1.6 to 1.8 times too high for five of nine films with much La or Zr, and only 0.4 to 0.6 of the four highest measured constants, those of Nb₂O₅, SrTa₂O₆, LaLuO₃ and a bismuth borate.", "electronic_dielectric_constant": 2.23, "static_dielectric_constant": 4.41, "mean_born_charges_e": {"Al": 2.67, "O": -1.62, "Si": 3.19}}, "run_times": ["r²SCAN+rVV10 relaxation, perturbation theory with a field and Allen–Feldman sums in our DFT code (102 atoms): 429 s on 16 vCPUs (AMD EPYC)."]}